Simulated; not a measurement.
{"formula": "La2RhSn4", "space_group": "Amm2", "property": "plasma frequency and Fermi velocity", "method": {"name": "r²SCAN", "program": "The DFT code and BoltzTraP2 26.3.1", "known_error": "In our tests on 28 metals, its plasma frequencies missed the measured ones by 13% in the median and were mostly too high, most of all in the magnets Fe and FeSn, at 1.7 and 2.6 times the measured."}, "notes": ["BoltzTraP2 interpolated the bands from 192 irreducible k-points. The sums over the Fermi surface are at 300 K, without spin–orbit coupling. The plasma frequency is Drude's, unscreened. All electrons are taken to have one mean free path λ, which isn't calculated. Correlations that make electrons heavier are left out."], "values": {"plasma_frequency_eV": 3.34, "rms_fermi_velocity_1e5_m_per_s": 4.68, "resistivity_times_mean_free_path_1e-16_ohm_m2": 22.0, "lowest_plasma_frequency_eV": 2.1, "highest_plasma_frequency_eV": 4.0, "resistivity_times_mean_free_path_along_best_axis_1e-16_ohm_m2": 15.1, "resistivity_times_mean_free_path_along_worst_axis_1e-16_ohm_m2": 52.3}, "structure": {"cell": {"a": 4.579, "b": 4.625, "c": 17.911}, "sites": [["La", "2a", 0, 0, 0], ["La", "2b", 0.5, 0, 0.2133], ["Rh", "2a", 0, 0, 0.7951], ["Sn", "2a", 0, 0, 0.366], ["Sn", "2a", 0, 0, 0.6513], ["Sn", "2b", 0.5, 0, 0.5475], ["Sn", "2b", 0.5, 0, 0.8655]], "relaxed_in": "r²SCAN", "starting_structure": "a calculated one, made by putting other elements into a structure from the Materials Project or the Crystallography Open Database and relaxing it with the learned potential PET-OMat"}, "ground_state": {"method": "r²SCAN", "program": "dft", "energy_above_hull_meV_per_atom": 29, "magnetic_order": "none"}, "notes_on_the_results": {"notes": ["The plasma frequency is 4.00 eV along a, 3.61 along b and 2.10 along c, with a root mean square of 3.34. On their own k-mesh, these sums have 0.53 states per eV and atom at the Fermi level.", "The resistivity times λ is 15.1 × 10⁻¹⁶ Ω m² along a, 19.6 along b and 52.3 along c, with a harmonic mean of 22.0.", "The remaining notes are on the crystal's structure and ground state.", "The crystal lies 29 meV per atom above another structure of this formula, one built by analogy in space group Pnma."]}, "run_times": {"this_property": ["r²SCAN single point with band energies (7 atoms, 280 k-points, bands at 79 k-points): 36 s on 4 vCPUs (AMD EPYC).", "r²SCAN single point with band energies, 2 runs (7 atoms, 280 k-points): 18 s (bands at 192 k-points) and 29 s (bands at 320 k-points) on 16 vCPUs (AMD EPYC).", "BoltzTraP2, band interpolation and Boltzmann transport, 2 runs (7 atoms, 4 bands): 3 s (79 irreducible k-points) and 3 s (192 irreducible k-points) on 4 vCPUs (AMD EPYC).", "Together these used 15 vCPU-minutes."]}}